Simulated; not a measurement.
{"formula": "CsTl2PbCl5", "space_group": "Immm", "property": "band gap", "method": {"name": "HSE06, without phonons or spin–orbit coupling, but for the values that name the coupling", "program": "dft", "known_error": "In our tests on ten halides of Tl or Pb, HSE06 without spin–orbit coupling missed the measured gap by 0.3 eV on average, either way."}, "notes": ["The change that spin–orbit coupling makes to the gap is from HSE06 made self-consistent with it.", "In our tests on five halides of Tl or Pb, HSE06's gap with the coupling was 0.4 to 1.0 eV narrower than the measured one.", "Coordinates of k are in the reciprocal axes of the conventional cell."], "structure": {"cell": {"a": 5.464, "b": 7.567, "c": 15.414}, "sites": [["Cs", "2a", 0, 0, 0], ["Tl", "4j", 0.5, 0, 0.2901], ["Pb", "2c", 0.5, 0.5, 0], ["Cl", "2d", 0.5, 0, 0.5], ["Cl", "8l", 0, 0.2551, 0.3637]], "relaxed_in": "r²SCAN+rVV10", "starting_structure": "a calculated one from the Alexandria database"}, "values": {"band_gap_eV": 3.48, "gap_type": "direct", "valence_top_at": "zone-boundary point k = (0.5, 0, 0.5)", "conduction_bottom_at": "zone-boundary point k = (0.5, 0, 0.5)", "least_direct_gap_eV": 3.48, "band_gap_with_spin_orbit_eV": 2.81, "least_direct_gap_with_spin_orbit_eV": 2.81}, "ground_state": {"method": "r²SCAN+rVV10", "program": "dft", "energy_above_hull_meV_per_atom": 73, "band_gap_eV": 3.05, "band_gap_with_spin_orbit_eV": 2.38, "magnetic_order": "none"}, "run_times": {"this_property": ["HSE06 single point with band energies, 2 runs (9 atoms, 16 k-points): 10 s (bands at 1 k-point) and 12 s (bands at 3 k-points) on 16 vCPUs (Intel Xeon).", "HSE06+SOC single point with band energies (9 atoms, 16 k-points, bands at 1 k-point): 60 s on 16 vCPUs (Intel Xeon).", "Together these used 22 vCPU-minutes."]}}